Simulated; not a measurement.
{"formula": "BaGeSi3O9", "space_group": "P-6c2", "property": "point defect", "of": {"defect": "Al on Ge's site"}, "method": {"name": "r²SCAN supercell at one k-point, searched from several starting structures in PBEsol, relaxed in VASP, given its energies by single points in our DFT code, corrected for its size, and set against HSE06's band edges", "program": "VASP 6.6.1 for the supercells' structures, with our DFT code for their energies, our DFT code for the band edges and the permittivity, and pydefect 0.10.1 for the correction", "known_error": "Twenty-four acceptors' levels were 0.26 eV from measured ones on average, and mostly too deep, and localised holes were up to 0.8 eV too deep; formation energies were 0.5 eV off for Schottky and Frenkel pairs, nearly all in halides, and a like calculation of neutral oxygen vacancies was 0.8 eV off. All those tests but the oxygen vacancies' had VASP's energies for the supercells, and not our DFT code's. The cells weren't relaxed again in our DFT code, which would usually change the energies only slightly. A capture's relaxation and emission peak are more sensitive to that."}, "notes": ["Charges from +1 to −1 were calculated, in a supercell of 84 atoms whose images lie 9.6 Å apart. There, at one mean-value k-point, away from Γ, VASP relaxed nine defect structures with PBEsol, and then, with r²SCAN, the best at each charge that the defect held. A relaxation stops, often at its first step in the second functional, once it is predicted to gain under 4 meV more in the first or 8 meV in the second, and that gain is counted. One that runs out of steps may have up to 50 meV left. The size correction (after Kumagai and Oba) uses a static permittivity of 7.6 to 8.5 by axis.", "The remaining notes are on the crystal's structure and ground state.", "The gap in r²SCAN is typically 20 to 30% too narrow, by our tests."], "caution": "Some of these results are doubtful; see the notes after them.", "structure": {"cell": {"a": 6.599, "c": 9.572}, "sites": [["Ba", "2a", 0, 0, 0], ["Ge", "2c", "1/3", "2/3", 0], ["Si", "6k", 0.4529, 0.039, 0.25], ["O", "6k", 0.4075, 0.2635, 0.25], ["O", "12l", 0.1013, 0.4281, 0.1097]], "relaxed_in": "r²SCAN", "starting_structure": "a calculated one from the Materials Cloud three-dimensional crystals database, as copied in the data set Massive Atomic Diversity"}, "values": {"host_band_gap_eV": 6.0, "stable_charges": [0, -1], "further_charges_may_be_stable": true, "transition_levels": [{"charges": "0/-1", "above_valence_band_eV": 1.7, "below_conduction_band_eV": 4.3, "kind": "hole localised at the defect"}], "formation_energy_with_fermi_level_at_valence_band_top_eV": {"0": 1.39, "-1": 3.08}, "formation_energy_with_fermi_level_in_mid_gap_eV": 0.08, "growth_for_these_energies": {"favours_the_defect": "most", "chemical_potentials_from_elements_at_0_K_eV": {"Al": -6.95, "Ge": -3.55}, "in_equilibrium_with": ["O₂ gas at 1000 K and 1 bar", "solid SiO₂ from the Materials Project", "solid BaSi₂O₅ from the Materials Project", "solid BaAl₂Si₂O₈ from the Materials Project"]}, "unpaired_electrons": {"0": 1, "-1": 0}, "capture_of_a_carrier": {"charge_before": 0, "captures": "electron", "zero_phonon_line_eV": 4.3, "relaxation_energy_eV": 1.26, "mean_phonon_energy_meV": 84, "huang_rhys_factor": 14.9, "classical_barrier_to_nonradiative_capture_eV": 1.83, "emission_peak_if_radiative_eV": 3.04, "emission_width_at_300_K_eV": 0.8}}, "ground_state": {"method": "r²SCAN", "program": "our DFT code", "energy_above_hull_meV_per_atom": 0, "magnetic_order": "none"}, "notes_on_the_results": {"notes": ["Aligned by the mean electrostatic potential, HSE06's valence-band top lies 0.86 eV below r²SCAN's, and its conduction-band bottom 0.33 eV above r²SCAN's, whose gap is 4.80 eV with the supercell's settings. Unless it is said below, a deep level stays put while those edges move, so its depth changes by that edge's shift.", "The formation energies and levels are from single points in our DFT code with r²SCAN, at the same k-point, on the structures that VASP relaxed: the perfect cell's and the defect's at charges of +1, 0 and −1, and also as the trapped hole distorts it. The elements' energies are our DFT code's too, as the chemical potentials are. The structures, the spins, the orbitals that decide which states count and the relaxation that follows a capture are VASP's. So are r²SCAN's own gap and band edges above, and the energy by which the perfect crystal traps a carrier, which therefore compares only roughly with the energies here.", "At the level (0/−1) the hole is localised on a single O (one with 1 Al, 1 Ba and 1 Si neighbours). Its energy is taken from the orbital that it empties, in the distorted cell with that orbital filled, since r²SCAN would spread it out, and moves with the valence-band top from r²SCAN to HSE06. It isn't known whether the defect can turn positive, since no starting structure put a second hole into the first one's distortion.", "At a charge of −1, it has 6 O at 1.88 Å, where Ge had 6 O at 1.87 Å. At a charge of 0 the defect has the localised hole. 72% of its orbital is on one O, with 17% in all on two more O nearby. The first O's bond to Si, of 1.58 Å, lengthens by 0.07 Å, its bond to Al, of 1.88 Å, lengthens by 0.10 Å, and its bond to Ba, of 2.69 Å, lengthens by 0.21 Å.", "At a charge of 0 the defect can capture an electron from the conduction-band bottom, which frees 4.30 eV. The atoms then move, by 2.5 amu^½ Å in mass-weighted distance, and give 1.26 eV to phonons, so the emission peaks at 3.04 eV. Of that relaxation, 0.42 eV is the correction for the cell's size, mostly for the ions' polarisation beyond it. The motion and its forces are only those within the cell. By the forces that set off that motion, the phonons' mean energy is 84 meV, and so the Huang–Rhys factor is 15. That makes the band 0.77 eV wide at half its height in the cold, and 0.80 eV at 300 K. The two states' parabolas cross 1.8 eV up, which is the classical barrier to capture without light. Any error in HSE06's gap passes into these energies. Stiff modes rule the phonons' mean energy, so the Huang–Rhys factor is a lower bound. The electron is taken from its band's edge, though by this method it first traps itself in this crystal, by perhaps 0.18 eV, which would lower the zero-phonon line by as much. In our tests in GaN, this method's emission peaks were 0.15 to 0.9 eV too low.", "At a charge of +1, r²SCAN's own state would be stable. It is left out, since this method can't put a further hole's energy on the same footing as the trapped first one's, so the defect may well turn positive.", "These further numbers aren't settled. A state at a charge of +1 isn't counted, since this method can't put a further, loosely held hole on the same footing as the trapped first one. If it is counted, then by r²SCAN's own states, at +1, 0 and −1, without the trapped one, (+1/0) lies 0.76 eV above the valence-band top.", "By this method a hole also traps itself in the perfect crystal, by 0.69 eV, so no more than the rest of its depth binds it to the defect.", "O₂ is taken as no richer than at 1000 K and 1 bar, and all else is at 0 K. With the Fermi level less than 2.92 eV below the conduction-band bottom its energy is below zero, so it would form until it had pushed the Fermi level back.", "Only the nearest neighbours are listed, so longer bonds may be left out. HSE06 often makes so wide a gap too narrow, by a few tenths of an eV or, in the widest, by over 2 eV, so levels may lie further from one edge or both than is given, and one just inside the true gap may be missed. The edges' error also passes into the formation energies of charged states, and of those with a shallow or localised carrier."]}, "run_times": {"this_property": ["Our DFT code, r²SCAN single point, 6 runs: from 13 s (28 atoms, 48 k-points) to 57 s (84 atoms, 1 k-point, spin-polarised) on 4 vCPUs, summing to 3.6 min.", "Our DFT code, HSE06 single point with band energies (28 atoms, 18 k-points, bands at 1 k-point): 77 s on 16 vCPUs (AMD EPYC).", "Our DFT code, r²SCAN single point with band energies, 2 runs (28 atoms, 75 k-points): 19 s (bands at 4 k-points) and 40 s (bands at 13 k-points) on 4 vCPUs.", "Our DFT code, r²SCAN DFPT Γ-point phonons, permittivity and Born charges with their ground state (28 atoms, 48 k-points, further k-points of its own for the field's response): 85 s on 16 vCPUs (AMD EPYC).", "pydefect, finite-size charge corrections, 15 runs: 2 to 4 s each on 4 vCPUs (AMD EPYC), summing to 38 s.", "Its runs, timed or not, include those on the perfect crystal, and any on an element, but not those behind its hull of competing phases."]}}